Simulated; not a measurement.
{"formula": "ZnNiVO4", "space_group": "C222_1", "property": "Bader charges", "method": {"name": "r²SCAN+U (U = 2.4 eV on Ni and 1 eV on V), with Bader's analysis of the density", "program": "our DFT code", "known_error": "In our tests on over 100 crystals, our DFT code's and VASP's mean charges of an element differed by 0.01 e in the median, and by about 0.3 e at most, in perchlorates, where our DFT code's match a calculation with all the electrons."}, "notes": ["A Bader charge is not an oxidation state: in a salt it's usually smaller, and in an alloy it also counts how the atoms share the space.", "Our own script averages the atoms' charges, and gives any maximum of the density on a bond between two like atoms of a non-metal or metalloid to those atoms.", "The remaining notes are on the crystal's structure and ground state.", "In our tests on oxides, the gap in r²SCAN with a U missed measured ones by 0.5 eV on average, and was about as often too wide as too narrow.", "r²SCAN+U can choose the wrong magnetic order, or give one to a crystal that really has none."], "values": {"mean_charges_e": {"Zn": 1.35, "Ni": 1.32, "V": 2.22, "O": -1.22}, "mean_basin_volumes_Å3": {"Zn": 10.5, "Ni": 8.7, "V": 6.7, "O": 11.7}}, "structure": {"cell": {"a": 8.218, "b": 8.427, "c": 8.386}, "sites": [["Zn", "4a", 0.2495, 0, 0], ["Zn", "4b", 0, 0.2509, 0.25], ["Ni", "8c", 0.1263, 0.1264, 0.626], ["V", "8c", 0.1287, 0.3704, 0.8773], ["O", "8c", 0.1083, 0.3722, 0.6398], ["O", "8c", 0.122, 0.1441, 0.8691], ["O", "8c", 0.121, 0.3893, 0.1067], ["O", "8c", 0.1475, 0.1172, 0.3753]], "relaxed_in": "r²SCAN+U (U = 2.4 eV on Ni and 1 eV on V)", "starting_structure": "a guess, made by putting other elements into another crystal's structure, and relaxing or resizing it with learned potentials"}, "ground_state": {"method": "r²SCAN+U", "program": "our DFT code", "energy_above_hull_meV_per_atom": 0, "magnetic_order": "antiferromagnetic"}, "run_times": {"this_property": ["Our DFT code, r²SCAN+U single point with Bader charges (56 atoms, 96 k-points, spin-polarised): 3.0 min on 16 vCPUs (AMD EPYC)."]}}